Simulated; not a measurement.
{"formula": "Mg2Zn3", "space_group": "Fdd2", "property": "Bader charges", "method": {"name": "r²SCAN, with Bader's analysis of the density", "program": "our DFT code", "known_error": "In our tests on over 100 crystals, our DFT code's and VASP's mean charges of an element differed by 0.01 e in the median, and by about 0.3 e at most, in perchlorates, where our DFT code's match a calculation with all the electrons."}, "notes": ["Sites are numbered by element in the order of the structure's list, and are given only where an element's atoms differ by 0.05 e or more.", "A Bader charge is not an oxidation state: in a salt it's usually smaller, and in an alloy it also counts how the atoms share the space.", "Our own script averages the atoms' charges, and gives any maximum of the density on a bond between two like atoms of a non-metal or metalloid to those atoms.", "Electrons between the atoms, as in an electride, count as an atom's unless the density has a maximum there."], "caution": "The crystal's structure or ground state is in some doubt; see the notes after the results.", "structure": {"cell": {"a": 8.913, "b": 14.844, "c": 5.288}, "sites": [["Mg", "16b", 0.0762, 0.201, 0], ["Zn", "8a", 0, 0, 0.1893], ["Zn", "16b", 0.0719, 0.1247, 0.5055]], "relaxed_in": "r²SCAN", "starting_structure": "a calculated one from the Alexandria database"}, "values": {"mean_charges_e": {"Mg": 1.51, "Zn": -1.01}, "charges_of_unlike_sites_e": {"Zn1": -0.82, "Zn2": -1.1}, "mean_basin_volumes_Å3": {"Mg": 7.2, "Zn": 24.4}}, "ground_state": {"method": "r²SCAN", "program": "our DFT code", "energy_above_hull_meV_per_atom": 86, "magnetic_order": "none"}, "notes_on_the_results": {"notes": ["The remaining notes are on the crystal's structure and ground state.", "Another structure of this formula, one from Alexandria in space group Cmce, lies 36 meV per atom below the crystal."]}, "run_times": {"this_property": ["Our DFT code, r²SCAN single point with Bader charges (10 atoms, 480 k-points): 1.8 min on 4 vCPUs (Intel Xeon)."]}}